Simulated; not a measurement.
{"formula": "C12H14N6Ni", "space_group": "P-1", "property": "electric field gradients and quadrupole couplings", "method": {"name": "r²SCAN+rVV10", "program": "our DFT code", "known_error": "In our tests on 74 crystals, 83 quadrupole couplings of various elements lay typically 10% from the measured ones, and within 25% four times in five, though small ones can be far off."}, "notes": ["The gradients are for atoms at rest. Vzz is the tensor's principal value of largest size. A coupling is the size of eQVzz/h, for the isotope's tabulated quadrupole moment Q (Stone, IAEA, INDC(NDS)-0833, 2021). A site's number counts its element's sites in the structure's order.", "The gradient at Ni is less sure than the known error says. In our repeats of gradients over 0.3 × 10²¹ V/m² that passed our other checks, our DFT code's and VASP's sizes differed by over a quarter at 17 of 48 sites of Ni and 12 of 44 of Ir, against 4% of all others.", "Our tests had no ²H, and no ¹⁴N in a molecule. Where water or a CH₃, NH₃ or NH₄ group turns, a measured coupling is an average, and can be far smaller.", "The remaining notes are on the crystal's structure and ground state.", "In a crystal of molecules, the gap in r²SCAN+rVV10 was typically 35 to 45% narrower than by G₀W₀ in our tests."], "values": {"sites": {"Ni": {"Vzz_1e21_V_per_m2": -5.77, "asymmetry": 0.11, "isotope": "61Ni", "quadrupole_coupling_size_MHz": 22.6, "highest_NQR_line_MHz": 11.3}, "C1": {"Vzz_1e21_V_per_m2": 2.4, "asymmetry": 0.6}, "C2": {"Vzz_1e21_V_per_m2": 2.8, "asymmetry": 0.25}, "C3": {"Vzz_1e21_V_per_m2": 3.75, "asymmetry": 0.27}, "C4": {"Vzz_1e21_V_per_m2": -5.82, "asymmetry": 0.04}, "C5": {"Vzz_1e21_V_per_m2": 3.1, "asymmetry": 0.06}, "C6": {"Vzz_1e21_V_per_m2": -5.9, "asymmetry": 0.09}, "N1": {"Vzz_1e21_V_per_m2": -6.94, "asymmetry": 0.16, "Vzz_axis": "towards a neighbouring C", "isotope": "14N", "quadrupole_coupling_size_MHz": 3.43, "highest_NQR_line_MHz": 2.71}, "N2": {"Vzz_1e21_V_per_m2": -6.73, "asymmetry": 0.19, "Vzz_axis": "towards a neighbouring C", "isotope": "14N", "quadrupole_coupling_size_MHz": 3.33, "highest_NQR_line_MHz": 2.65}, "N3": {"Vzz_1e21_V_per_m2": 2.36, "asymmetry": 0.39, "Vzz_axis": "towards a neighbouring C", "isotope": "14N", "quadrupole_coupling_size_MHz": 1.17, "highest_NQR_line_MHz": 0.987}, "H1": {"Vzz_1e21_V_per_m2": 2.66, "asymmetry": 0.07, "isotope": "2H", "quadrupole_coupling_size_MHz": 0.184, "highest_NQR_line_MHz": 0.141}, "H2": {"Vzz_1e21_V_per_m2": 2.66, "asymmetry": 0.06, "isotope": "2H", "quadrupole_coupling_size_MHz": 0.184, "highest_NQR_line_MHz": 0.141}, "H3": {"Vzz_1e21_V_per_m2": 2.87, "asymmetry": 0.06, "isotope": "2H", "quadrupole_coupling_size_MHz": 0.199, "highest_NQR_line_MHz": 0.152}, "H4": {"Vzz_1e21_V_per_m2": 2.78, "asymmetry": 0.07, "isotope": "2H", "quadrupole_coupling_size_MHz": 0.192, "highest_NQR_line_MHz": 0.147}, "H5": {"Vzz_1e21_V_per_m2": 2.57, "asymmetry": 0.03, "isotope": "2H", "quadrupole_coupling_size_MHz": 0.178, "highest_NQR_line_MHz": 0.135}, "H6": {"Vzz_1e21_V_per_m2": 3.03, "asymmetry": 0.02, "isotope": "2H", "quadrupole_coupling_size_MHz": 0.21, "highest_NQR_line_MHz": 0.158}, "H7": {"Vzz_1e21_V_per_m2": 2.4, "asymmetry": 0.04, "isotope": "2H", "quadrupole_coupling_size_MHz": 0.166, "highest_NQR_line_MHz": 0.126}}}, "structure": {"cell": {"a": 6.146, "b": 7.123, "c": 7.822, "alpha": 72.66, "beta": 89.58, "gamma": 79.39}, "sites": [["Ni", "1a", 0, 0, 0], ["C", "2i", 0.0644, 0.3805, 0.1758], ["C", "2i", 0.1366, 0.4848, 0.8612], ["C", "2i", 0.1328, 0.2539, 0.3646], ["C", "2i", 0.1919, 0.83, 0.1841], ["C", "2i", 0.201, 0.3654, 0.0352], ["C", "2i", 0.2067, 0.9673, 0.8372], ["N", "2i", 0.308, 0.72, 0.3031], ["N", "2i", 0.3351, 0.9446, 0.7316], ["N", "2i", 0.3493, 0.2893, 0.4216], ["H", "2i", 0.01, 0.2867, 0.4581], ["H", "2i", 0.1555, 0.0943, 0.3785], ["H", "2i", 0.2445, 0.4713, 0.7532], ["H", "2i", 0.3581, 0.2607, 0.0608], ["H", "2i", 0.3493, 0.4411, 0.3916], ["H", "2i", 0.3835, 0.2197, 0.5562], ["H", "2i", 0.4769, 0.2224, 0.3581]], "relaxed_in": "r²SCAN+rVV10", "starting_structure": "a measured one from the Crystallography Open Database"}, "ground_state": {"method": "r²SCAN+rVV10", "program": "our DFT code", "energy_above_hull_meV_per_atom": 193, "magnetic_order": "none"}, "notes_on_the_results": {"notes": ["By Löwdin's projections, N1's p orbital along the axis of Vzz holds 1.48 electrons, and the two across it 1.20 each on average; N2's p orbital along the axis of Vzz holds 1.47 electrons, and the two across it 1.20 each on average; N3's p orbital along the axis of Vzz holds 1.26 electrons, and the two across it 1.41 each on average. These counts move charge from anions to cations, so they compare only between sites with like neighbours, and to about 0.03 electron. In our tests such counts followed large changes of a gradient, but not always those of about 10%.", "The remaining notes are on the crystal's structure and ground state.", "Its volume ends 5% smaller than in the measured structure from which it began. The calculation leaves out thermal and zero-point expansion."]}, "run_times": {"this_property": ["Our DFT code, r²SCAN+rVV10 single point with electric field gradients (33 atoms, 120 k-points): 12 s on 16 vCPUs (AMD EPYC).", "Our DFT code, r²SCAN+rVV10 single point (33 atoms, 120 k-points): 20 s on 16 vCPUs (AMD EPYC).", "Together these used 8.5 vCPU-minutes."]}}